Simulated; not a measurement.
{"formula": "MnZrS4", "space_group": "P2/m", "property": "effective masses", "method": {"name": "r²SCAN+rVV10 without spin–orbit coupling or phonons, as the bare bands' conductivity masses, averaged over each edge's carriers at 300 K", "program": "The DFT code and BoltzTraP2 26.3.1", "known_error": "We have no test on magnets, whose masses depend strongly on the functional."}, "notes": ["The layers lie in the ab plane.", "A carrier's mass is the harmonic mean over directions.", "The distance to the next band is the least at one k-point, among the states within 0.1 eV of the edge.", "The moments are held in their order, which a real crystal may have lost at 300 K. Another order, even of nearly the same energy, can halve or double a heavy mass.", "The remaining notes are on the crystal's structure and ground state.", "Without a U, the gap in r²SCAN+rVV10 of a compound with moments on an open d shell can be several times too narrow.", "r²SCAN+rVV10 can choose the wrong magnetic order, or give one to a crystal that really has none."], "caution": "Some of these results are doubtful; see the notes after them.", "values": {"electron_mass_mₑ": 1.1, "electron_masses_by_direction_mₑ": {"normal to the bc plane": 0.7, "along b": 0.89, "along c": 8.3}, "electron_mass_within_layers_mₑ": 0.78, "electron_density_of_states_mass_mₑ": 2.7, "effective_density_of_conduction_states_at_300_K_per_cm3": 1.1e+20, "distance_to_the_next_conduction_band_of_its_spin_eV": 0.23, "hole_mass_mₑ": 0.98, "hole_masses_by_direction_mₑ": {"along c": 0.5, "along b": 1.8, "along a": 2.0}, "hole_mass_within_layers_mₑ": 1.9, "hole_density_of_states_mass_mₑ": 1.8, "effective_density_of_valence_states_at_300_K_per_cm3": 5.9e+19, "distance_to_the_next_valence_band_of_its_spin_eV": 0.04}, "structure": {"cell": {"a": 6.035, "b": 3.533, "c": 5.752, "beta": 89.4}, "sites": [["Mn", "1a", 0, 0, 0], ["Zr", "1e", 0.5, 0.5, 0], ["S", "2m", 0.312, 0, 0.2514], ["S", "2n", 0.1443, 0.5, 0.765]], "relaxed_in": "r²SCAN+rVV10", "starting_structure": "a calculated one from the Alexandria database"}, "ground_state": {"method": "r²SCAN+rVV10", "program": "dft", "energy_above_hull_meV_per_atom": 106, "magnetic_order": "antiferromagnetic"}, "notes_on_the_results": {"notes": ["The real crystal may be a metal, without these band edges.", "The magnetic cell is twice as large as the crystal's primitive cell. That folds the bands, so the next band can be the same one, brought from another wavevector."]}, "run_times": {"this_property": ["r²SCAN+rVV10 single point with band energies, 7 runs (12 atoms, 160 k-points, spin-polarised): from 10 s (bands at 1 k-point) to 24 s (bands at 296 k-points) on 16 vCPUs (AMD EPYC), summing to 2.1 min.", "BoltzTraP2, band interpolation and Boltzmann transport (12 atoms, 12 bands, 676 irreducible k-points): 33 s on 4 vCPUs (Intel Xeon).", "Together these used 36 vCPU-minutes."]}}